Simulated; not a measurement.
{"subject": "A step of wet etching: the Si–Ge bond of SiH₃–GeH₃, attacked in water by HO₂⁻, as an oxidant, with 3 further water molecules", "context": "The cluster is a free molecule that stands for one site of SiGe, with no lattice to hold it. The etchant is met in the SC-1 clean. Clusters and etchants are crossed systematically, so this needn't be a workable etch, and one step's rate isn't a film's etch rate.", "cluster_smiles": "[SiH3:1][GeH3:2]", "etchant_smiles": "[O-:3][OH:4]", "numbered_atoms": "1 is the centre, 2 leaves it, and 3 or an atom like it attacks, and parts from 4. Protons on N, O, S and halogens are free to move, so the names are of the starting forms.", "total_charge": -1, "method": {"search": "A learned potential (OrbMol-v2), with a correction for the solvent that we fitted to DFT, searched at random for the complexes, intermediates and saddles, with protons passing directly or by way of the other molecules. It kept only paths on which the named etchant breaks the named bond, though a water may bind the centre too, and which leave the cluster's other bonds whole. So an attack by another of the molecules, on another bond or on a capping group may be faster. Most of that search ran on a quicker network that we taught to copy the potential, which then refined the lowest. All structures are closed shells, so no path by way of radicals, or of the solid's own electrons and holes, was searched.", "structures_and_vibrations": "B3LYP-D4 in PySCF, in a C-PCM continuum of water with SMD's radii (but at least 2 Å for metals), then converged the lowest candidates, followed each saddle downhill to both its ends by relaxations in short steps, and gave the vibrations, by differences of its forces. Its basis is def2-SVP on H to F, and def2-TZVP on heavier atoms without the main groups' f functions, with diffuse functions on N, chalcogens and halogens. Every structure, vibration and energy here is from DFT or beyond. ", "energies": "Final energies are single points by PySCF, in the def2-TZVPD basis with density fitting, in SMD's continuum of water at 25 °C, with SMD18's radii for Br and I and at least 2 Å for each metal. Elements past Kr have def2's scalar-relativistic core potentials, and there is no other relativity, no spin–orbit coupling and no counterpoise correction. The second continuum is C-PCM, with 1.2 times the van der Waals radii (1.32 Å for H, and at least 2.4 Å for metals) and no surface tensions. The values in a vacuum are on the same structures. There most ions with two or more negative charges don't bind their last electrons, which only the basis holds in. CCSD(T) is a composite estimate of its basis limit in a vacuum, with ωB97M-V's solvation energy added: Hartree–Fock in quadruple zeta, MP2's correlation extrapolated from triple and quadruple zeta (both by PySCF), and Psi4's DLPNO-CCSD(T) less its local MP2 in triple zeta, with its normal cut-offs, but for a tight one on pairs and looser ones on triples. The bases are jun-cc-pV(n+d)Z for H, B to F and Al to Cl, cc-pwCVnZ for the d block, and aug-cc-pwCVnZ less its highest diffuse shell for the heavier p block, with core potentials from Cu on. The d block's outer cores and the heavier p block's d shells are correlated, and other cores are frozen. On 14 small reactions of ours, the local approximation was 0.014 eV (0.6% of their mean size) from canonical CCSD(T) on average, and at most 0.04 eV (3%), and bound every complex a little too weakly.", "charges_and_bond_orders": "Charges, Wiberg's bond orders (both in intrinsic atomic orbitals) and frontier levels are ωB97M-V's in SMD. Atoms are numbered by their lines in that point's own structure, and angles are in degrees.", "free_energies": "A free energy adds to each method's energy the zero-point and thermal terms of a rigid rotor and harmonic oscillator, with Grimme's free-rotor entropy for soft modes, at 1 mol/L. Each state is the lowest arrangement that was found for it, with no symmetry number or entropy of conformers, so values are for one bond. Changes of conformer and of hydrogen bonds, the moves of protons away from an intermediate's centre or within the reactants' and products' complexes, and a metal's uptake of water are all taken to be fast.", "barriers_and_rates": "The barrier is the largest rise in free energy along the path, from the separate reactants, their complex, or any intermediate that is reached before that rise's top. B3LYP-D4, with estimated thermal terms, judges which minima off the path are so reached. But where such a minimum seemed deep enough to raise the barrier, and its way in lay within about 30 kJ/mol of that top, ωB97M-V at 25 °C settles it for all methods. Every method's barrier is along the path that is lowest by ωB97M-V, which needn't be its own lowest. Rates are Eyring's, with no tunnelling or recrossing. The continuum is that of pure water at 25 °C at every temperature, which is a rough stand-in for a hot or concentrated bath, and its own entropy is counted in the energy. Bringing molecules together costs a gas's entropy here, so a barrier from the separate reactants probably grows too fast with temperature, by roughly 15 kJ/mol in 100 K, and these rates give no reliable activation energy."}, "known_errors": "These calculations missed their check against measurements, in every method. On 31 measured rates of molecules in water, ωB97M-V's barriers are 13 kJ/mol (17%) off on average, which is over a hundredfold in rate. It orders 49 of 53 clearly different pairs of molecules' rates rightly, but its differences are about as far off as the measured ones are large. Against 19 etch rates of Si, Ge and their compounds, each taken as one site's barrier, it's 27 kJ/mol (30%) off, and orders only 16 of 21 clear pairs rightly, so it doesn't predict selectivities. Its 22 activation energies are 30 kJ/mol (51%) too low on average. No molecule tested an oxidation, fluoride's attack on Si, or any bond of Si or Ge but Si–O, and nothing tested HfO₂, ZrO₂, a low-k film or any III–V compound but AlN. For bonds of Ge, ωB97M-V rightly makes SiGe slower than Si in TMAH, but with a barrier 40 kJ/mol (46%) too high. That of Ge in H₂O₂ is 57 (83%) too high, which wrongly makes it slower than Si there, though it really etches far faster. In our oxidations by peroxides, ωB97M-V is on average 14 kJ/mol (about 12% of the barrier) above CCSD(T) at 100 highest saddles whose O–O is over 1.7 Å, by up to 49, but on average level with it at 292 shorter ones. So a barrier with a long O–O is probably too high, and its choice between two mechanisms with unlike O–O lengths is unreliable. The products' complex is the lowest oxidised form that was found, which may lie further steps beyond the last saddle. In our own tests, three new searches in place of the one, with an earlier and less thorough way of following them up, moved 102 barriers by 4 kJ/mol (6%) on average, 13 of them by over 10, and by at most 26. Converging and vibrating the structures again in a triple-zeta basis on every atom moved 21 smaller cases' barriers by 1.2 kJ/mol (1.4%) on average, and by at most 4. The forces leave out the grid's response. Adding it, on a finer grid, moved 34 structures' free energies by 0.3 kJ/mol on average (0.4% of a typical barrier), and by at most 3.", "separate_reactants": {"about": "The zero of every level is the cluster alone at 1 mol/L, and the etchant together with its waters at 1 mol/L, each in the continuum. The etchant's waters are arranged as in a further search, for forms with fewer hydrogen bonds, whose softer vibrations lower the free energy. ", "cluster": {"centre": "Si1", "centre's_charge": 0.43, "centre's_neighbours": [{"atoms": "Si1–Ge2", "group": "GeH₃, which leaves", "length_ang": 2.39, "bond_order": 1.01, "charge": 0.23}, {"atoms": "Si1–H3", "group": "H", "length_ang": 1.486, "bond_order": 0.96, "charge": -0.13, "angle_from_the_leaving_atom": 110}, {"atoms": "Si1–H4", "group": "H", "length_ang": 1.486, "bond_order": 0.96, "charge": -0.13, "angle_from_the_leaving_atom": 110}, {"atoms": "Si1–H5", "group": "H", "length_ang": 1.486, "bond_order": 0.96, "charge": -0.13, "angle_from_the_leaving_atom": 110}], "highest_filled_eV": -10.049, "lowest_empty_eV": 1.314}, "etchant_with_its_waters": {"molecules": "HO₂⁻ + 3 H₂O", "highest_filled_eV": -8.871, "imaginary_modes_counted_as_real_per_cm": ["54i"]}}, "mechanism": "oxidation in several steps", "lowest_path_found": [{"point": "the reactants' complex", "molecules": "GeSiH₆ + HO₂⁻ + 3 H₂O", "free_energy_at_25_C_kJ_per_mol": {"ωB97M-V": 30.9, "PBE0-D3(BJ)": 31.4, "r²SCAN-D4": 30.8, "LC-ωPBE-D3(BJ)": 31.9, "CCSD(T)": 32.4, "ωB97M-V in C-PCM": 38.4}, "energy_without_thermal_terms_by_ωB97M-V_kJ_per_mol": -19.5, "centre": "Si1", "centre's_charge": 0.43, "centre's_neighbours": [{"atoms": "Si1–Ge2", "group": "GeH₃, which leaves", "length_ang": 2.388, "bond_order": 1.01, "charge": 0.22}, {"atoms": "Si1–H8", "group": "H", "length_ang": 1.483, "bond_order": 0.96, "charge": -0.13, "angle_from_the_leaving_atom": 112}, {"atoms": "Si1–H9", "group": "H", "length_ang": 1.487, "bond_order": 0.96, "charge": -0.13, "angle_from_the_leaving_atom": 109}, {"atoms": "Si1–H10", "group": "H", "length_ang": 1.486, "bond_order": 0.96, "charge": -0.13, "angle_from_the_leaving_atom": 110}], "imaginary_modes_counted_as_real_per_cm": ["33i"]}, {"point": "saddle 1", "what": "Between the two ends of its descents, Si1–O3 forms.", "unstable_mode_per_cm": "53i", "that_mode_mostly_changes": ["Si1–O3"], "free_energy_at_25_C_kJ_per_mol": {"ωB97M-V": 47.2, "PBE0-D3(BJ)": 48.9, "r²SCAN-D4": 45.9, "LC-ωPBE-D3(BJ)": 53.4, "CCSD(T)": 52.6, "ωB97M-V in C-PCM": 43.1}, "energy_without_thermal_terms_by_ωB97M-V_kJ_per_mol": -21.5, "centre": "Si1", "centre's_charge": 0.48, "centre's_neighbours": [{"atoms": "Si1–Ge2", "group": "GeH₃, which leaves", "length_ang": 2.384, "bond_order": 0.99, "charge": 0.21}, {"atoms": "Si1–O3", "group": "O(O)", "length_ang": 2.43, "bond_order": 0.13, "charge": -0.53, "hydrogen_bonds_accepted": 2, "angle_from_the_leaving_atom": 80}, {"atoms": "Si1–H8", "group": "H", "length_ang": 1.484, "bond_order": 0.94, "charge": -0.15, "angle_from_the_leaving_atom": 115}, {"atoms": "Si1–H9", "group": "H", "length_ang": 1.513, "bond_order": 0.88, "charge": -0.21, "angle_from_the_leaving_atom": 103}, {"atoms": "Si1–H10", "group": "H", "length_ang": 1.483, "bond_order": 0.95, "charge": -0.15, "angle_from_the_leaving_atom": 116}]}, {"point": "intermediate 1", "what": "an adduct", "molecules": "GeSiH₇O₂⁻ + 3 H₂O", "free_energy_at_25_C_kJ_per_mol": {"ωB97M-V": 27.8, "PBE0-D3(BJ)": 27.9, "r²SCAN-D4": 24.4, "LC-ωPBE-D3(BJ)": 40.9, "CCSD(T)": 29.8, "ωB97M-V in C-PCM": 15.0}, "energy_without_thermal_terms_by_ωB97M-V_kJ_per_mol": -37.4, "centre": "Si1", "centre's_charge": 0.71, "centre's_neighbours": [{"atoms": "Si1–Ge2", "group": "GeH₃, which leaves", "length_ang": 2.565, "bond_order": 0.72, "charge": -0.02}, {"atoms": "Si1–O3", "group": "O(O)", "length_ang": 1.858, "bond_order": 0.41, "charge": -0.56, "hydrogen_bonds_accepted": 1, "angle_from_the_leaving_atom": 174}, {"atoms": "Si1–H8", "group": "H", "length_ang": 1.492, "bond_order": 0.89, "charge": -0.2, "angle_from_the_leaving_atom": 90}, {"atoms": "Si1–H9", "group": "H", "length_ang": 1.496, "bond_order": 0.87, "charge": -0.19, "angle_from_the_leaving_atom": 91}, {"atoms": "Si1–H10", "group": "H", "length_ang": 1.491, "bond_order": 0.9, "charge": -0.19, "angle_from_the_leaving_atom": 90}]}, {"point": "saddle 2", "what": "Between the two ends of its descents, Ge2–O3 forms, Si1–Ge2 breaks and O3–O4 breaks.", "unstable_mode_per_cm": "388i", "that_mode_mostly_changes": ["O3–O4", "Ge2–O3"], "free_energy_at_25_C_kJ_per_mol": {"ωB97M-V": 61.8, "PBE0-D3(BJ)": 54.9, "r²SCAN-D4": 30.2, "LC-ωPBE-D3(BJ)": 87.7, "CCSD(T)": 52.3, "ωB97M-V in C-PCM": 53.3}, "energy_without_thermal_terms_by_ωB97M-V_kJ_per_mol": -2.8, "centre": "Si1", "centre's_charge": 0.76, "centre's_neighbours": [{"atoms": "Si1–Ge2", "group": "GeH₃, which leaves", "length_ang": 2.579, "bond_order": 0.6, "charge": 0.05}, {"atoms": "Si1–O3", "group": "O(O)", "length_ang": 1.746, "bond_order": 0.57, "charge": -0.57, "hydrogen_bonds_accepted": 1, "angle_from_the_leaving_atom": 73}, {"atoms": "Si1–H8", "group": "H", "length_ang": 1.501, "bond_order": 0.88, "charge": -0.2, "angle_from_the_leaving_atom": 90}, {"atoms": "Si1–H9", "group": "H", "length_ang": 1.501, "bond_order": 0.88, "charge": -0.2, "angle_from_the_leaving_atom": 91}, {"atoms": "Si1–H10", "group": "H", "length_ang": 1.533, "bond_order": 0.77, "charge": -0.26, "angle_from_the_leaving_atom": 164}], "other_changing_bonds": [{"atoms": "Ge2–O3", "length_ang": 2.668, "bond_order": 0.14}, {"atoms": "O3–O4", "length_ang": 1.597, "bond_order": 0.85}]}, {"point": "the products' complex", "molecules": "SiH₃O⁻ + GeH₄O + 3 H₂O", "free_energy_at_25_C_kJ_per_mol": {"ωB97M-V": -409.4, "PBE0-D3(BJ)": -393.5, "r²SCAN-D4": -405.2, "LC-ωPBE-D3(BJ)": -401.0, "CCSD(T)": -415.6, "ωB97M-V in C-PCM": -410.0}, "energy_without_thermal_terms_by_ωB97M-V_kJ_per_mol": -476.9, "centre": "Si1", "centre's_charge": 1.01, "centre's_neighbours": [{"atoms": "Si1–Ge2", "group": "GeH₃(O), which leaves", "length_ang": 4.641, "bond_order": 0, "charge": 0.81}, {"atoms": "Si1–O3", "group": "O", "length_ang": 1.612, "bond_order": 0.9, "charge": -1.04, "hydrogen_bonds_accepted": 3}, {"atoms": "Si1–H8", "group": "H", "length_ang": 1.497, "bond_order": 0.88, "charge": -0.22}, {"atoms": "Si1–H9", "group": "H", "length_ang": 1.497, "bond_order": 0.88, "charge": -0.22}, {"atoms": "Si1–H10", "group": "H", "length_ang": 1.497, "bond_order": 0.88, "charge": -0.21}]}], "barrier": {"at_25_C_kJ_per_mol": {"ωB97M-V": 61.8, "PBE0-D3(BJ)": 54.9, "r²SCAN-D4": 45.9, "LC-ωPBE-D3(BJ)": 87.7, "CCSD(T)": 52.6}, "range_over_the_methods_kJ_per_mol": 41.8, "that_range_as_percent_of_ωB97M-V's_barrier": 68, "by_ωB97M-V_it_runs": "from the separate reactants to saddle 2", "its_parts_by_ωB97M-V_kJ_per_mol": {"energy_in_a_vacuum": -75.6, "the_continuum": 72.8, "zero_point_energy": 9.0, "thermal_enthalpy": -3.1, "minus_T_times_entropy": 58.8}, "the_same_rise_by_the_structures'_B3LYP-D4_kJ_per_mol": 70.6}, "rates": [{"celsius": 25, "barrier_by_ωB97M-V_kJ_per_mol": 61.8, "log10_of_the_rate_per_second_with_1_mol_per_L_of_etchant": {"ωB97M-V": 2.0, "PBE0-D3(BJ)": 3.2, "r²SCAN-D4": 4.7, "LC-ωPBE-D3(BJ)": -2.6, "CCSD(T)": 3.6, "ωB97M-V in C-PCM": 3.5}, "log10_of_the_dilute_rate_constant_from_the_separate_reactants_by_ωB97M-V_L_per_mol_s": 2.0}, {"celsius": 80, "barrier_by_ωB97M-V_kJ_per_mol": 72.1, "log10_of_the_rate_per_second_with_1_mol_per_L_of_etchant": {"ωB97M-V": 2.2, "PBE0-D3(BJ)": 3.2, "r²SCAN-D4": 4.5, "LC-ωPBE-D3(BJ)": -1.6, "CCSD(T)": 3.5, "ωB97M-V in C-PCM": 3.5}}], "net_reaction": {"about": "That bond's reaction with the neutral reagent, between separate molecules in the continuum with no explicit water, each at 1 mol/L but for water, which is pure. The path's own products may differ from these, as by taking up water. Against eight measured equilibria, ωB97M-V's net reactions are 28 kJ/mol (109%) too favourable for the four in which HF replaces a borate's OH, and 6 (47%) off on average for the rest.", "smiles": "OO + [SiH3][GeH3] >> O + [SiH3][O][GeH3]", "free_energy_at_25_C_kJ_per_mol": {"ωB97M-V": -427.3, "PBE0-D3(BJ)": -405.8, "r²SCAN-D4": -416.5, "LC-ωPBE-D3(BJ)": -420.4, "CCSD(T)": -434.1, "ωB97M-V in C-PCM": -424.4}, "energy_without_thermal_terms_by_ωB97M-V_kJ_per_mol": -441.3}, "other_saddles_or_held_points": {"about": "These are the structures' own B3LYP-D4 energies, with no thermal terms, above the reactants' complex. None is on the paths above.", "list": [{"between": ["an intermediate with the bond broken and a new group on the centre", "an adduct"], "is_a_saddle": false, "energy_kJ_per_mol": 28.1, "changing_bonds_ang": ["Si–Ge 3.91"]}, {"between": ["the reactants' complex", "an adduct"], "is_a_saddle": true, "energy_kJ_per_mol": 30.8, "changing_bonds_ang": ["Si–O 2.33", "O–H 1.10", "O–H 1.37"]}, {"between": ["the products' complex", "an intermediate with the bond broken and a new group on the centre"], "is_a_saddle": true, "energy_kJ_per_mol": 36.9, "changing_bonds_ang": ["Ge–O 2.83", "O–O 1.61"]}]}, "starts_in_the_search": 8225, "series": ["Si–GeH₃, with H or GeH₃ on the centre, in which what changes is the number of GeH₃ groups on the centre", "Si–GeH₃, with H or OH on the centre, in which what changes is the number of OH groups on the centre", "Si–GeH₃, with H or F on the centre, in which what changes is the number of F groups on the centre", "MH₃–M′H₃, in which what changes is the elements M and M′", "SiH₃–GeH₃ with each etchant"], "structures_ang": {"the separate cluster": ["Si -0.064 -1.006 -0.659", "Ge 0.063 0.990 0.649", "H -1.444 -1.201 -1.174", "H 0.865 -0.924 -1.816", "H 0.305 -2.189 0.162", "H -0.323 2.220 -0.197", "H 1.495 1.201 1.182", "H -0.896 0.911 1.854"], "the reactants' complex": ["Si -0.078 0.532 2.631", "Ge -0.313 -1.713 1.850", "O 0.317 -1.097 -2.022", "O 0.148 0.208 -1.386", "O 2.426 0.655 -0.147", "O 0.327 1.897 -3.398", "O -2.402 0.341 -0.771", "H -0.322 1.514 1.548", "H -1.058 0.779 3.722", "H 1.288 0.743 3.176", "H 0.746 -2.061 0.784", "H -1.709 -1.947 1.238", "H -0.139 -2.701 3.023", "H 0.407 -1.695 -1.260", "H 1.556 0.489 -0.631", "H 3.036 0.961 -0.833", "H 0.240 1.238 -2.639", "H -0.526 1.862 -3.854", "H -1.418 0.278 -0.990", "H -2.527 -0.283 -0.042"], "saddle 1": ["Si 1.295 0.664 -1.530", "Ge -0.856 1.587 -1.983", "O -0.091 -0.790 -0.161", "O -0.820 -1.845 -0.853", "O -1.619 0.382 1.583", "O 0.452 -0.153 3.415", "O 1.584 -1.904 1.502", "H 1.768 0.830 -0.133", "H 2.229 1.583 -2.286", "H 1.574 -0.650 -2.159", "H -1.924 0.495 -2.231", "H -1.356 2.432 -0.788", "H -0.880 2.512 -3.225", "H -1.403 -1.347 -1.453", "H -1.726 1.291 1.265", "H -1.065 -0.076 0.863", "H 0.919 -0.795 2.834", "H -0.309 0.131 2.860", "H 0.934 -1.533 0.818", "H 1.294 -2.813 1.663"], "intermediate 1": ["Si 0.475 1.460 0.521", "Ge -0.813 3.328 1.717", "O 1.359 0.187 -0.503", "O 2.047 -0.804 0.311", "O 0.051 -2.553 0.951", "O -0.953 -3.136 -1.521", "O 0.281 -0.994 -2.636", "H -0.369 0.435 1.201", "H 0.094 2.030 -0.808", "H 1.728 1.863 1.221", "H -0.345 4.812 1.469", "H -0.822 3.291 3.292", "H -2.355 3.464 1.425", "H 1.323 -1.449 0.538", "H -0.594 -1.989 1.407", "H -0.382 -2.789 0.091", "H -0.538 -2.368 -1.994", "H -1.909 -3.003 -1.609", "H 1.013 -1.234 -3.223", "H 0.708 -0.549 -1.849"], "saddle 2": ["Si 2.190 -0.407 -0.189", "Ge 0.667 0.566 -2.029", "O 0.767 0.211 0.613", "O 0.682 -0.017 2.191", "O -1.518 1.781 0.616", "O -2.828 -0.534 -0.131", "O -1.397 -1.894 1.907", "H 2.245 -1.713 -0.925", "H 3.348 0.430 -0.651", "H 2.776 -0.877 1.148", "H 1.478 0.394 -3.361", "H -0.678 -0.170 -2.331", "H 0.269 2.077 -2.041", "H 1.548 -0.452 2.336", "H -0.646 1.328 0.585", "H -1.478 2.439 -0.094", "H -2.416 -0.765 -0.978", "H -2.439 0.347 0.091", "H -0.654 -1.269 2.059", "H -1.916 -1.475 1.186"], "the products' complex": ["Si 1.230 1.281 1.906", "Ge 1.402 -1.463 -1.832", "O 0.147 0.695 0.866", "O 0.504 -1.634 -0.266", "O -0.351 1.960 -1.417", "O -2.255 -1.939 -0.300", "O -2.411 0.348 1.349", "H 1.828 2.574 1.447", "H 2.378 0.346 2.125", "H 0.647 1.550 3.258", "H 2.655 -0.602 -1.583", "H 1.759 -2.900 -2.240", "H 0.474 -0.798 -2.869", "H -1.431 0.529 1.198", "H -0.145 1.481 -0.562", "H -0.246 1.286 -2.105", "H -1.272 -1.927 -0.365", "H -2.442 -1.152 0.260", "H -2.870 1.098 0.943", "H 0.398 -0.736 0.188"]}, "run_times": ["search by a learned potential (OrbMol-v2) plus a model of solvation, 2 runs (12 to 20 atoms): 329 to 1,143 s each on 16 vCPUs (AMD EPYC).", "convergence of saddles, with the descents to their ends, by B3LYP-D4 in C-PCM water, in PySCF, 5 runs (20 atoms): 336 to 533 s each on 8 vCPUs (AMD EPYC, Intel Xeon).", "relaxation of the lowest candidates by B3LYP-D4 in C-PCM water, in PySCF, 3 runs (20 atoms): 189 to 276 s each on 8 vCPUs (AMD EPYC).", "vibrations by B3LYP-D4 in C-PCM water, in PySCF, 5 runs (20 atoms): 207 to 464 s each on 16 vCPUs (AMD EPYC, Intel Xeon).", "search by a learned potential (OrbMol-v2) plus a model of solvation, 4 runs (3 to 9 atoms): 10 to 168 s each on 4 vCPUs (AMD EPYC).", "relaxation of the lowest candidates by B3LYP-D4 in C-PCM water, in PySCF, 5 runs (3 to 12 atoms): 14 to 139 s each on 4 vCPUs (AMD EPYC).", "vibrations by B3LYP-D4 in C-PCM water, in PySCF, 5 runs (3 to 12 atoms): 7 to 170 s each on 4 vCPUs (AMD EPYC).", "def2-TZVPD single points in PySCF, in four functionals in SMD water, and in ωB97M-V also in C-PCM and a vacuum, 10 runs (3 to 20 atoms): 18 to 367 s each on 4 vCPUs (AMD EPYC, Intel Xeon)."]}